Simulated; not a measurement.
{"formula": "K2Ca2USe6", "space_group": "C2/m", "property": "electric field gradients and quadrupole couplings", "method": {"name": "r²SCAN+rVV10", "program": "dft", "known_error": "In our tests on 74 crystals, 83 quadrupole couplings of various elements lay typically 10% from the measured ones, and within 25% four times in five, though small ones can be far off."}, "notes": ["The gradients are for atoms at rest. Vzz is the tensor's principal value of largest size. A coupling is the size of eQVzz/h, for the isotope's tabulated quadrupole moment Q (Stone, IAEA, INDC(NDS)-0833, 2021). A site's number counts its element's sites in the structure's order. The gradients are calculated with harder PAW data than usual, which can change the gradients at elements other than U by about a tenth.", "Spin–orbit coupling is left out, which can move the gradients at and beside U. In our tests it moved some heavy elements' by next to nothing, and Bi's in Bi₂Se₃ by over half.", "The remaining notes are on the crystal's structure and ground state.", "With spin–orbit coupling a gap in r²SCAN+rVV10 is usually too narrow, so it needn't be nearer the real one than the gap without."], "caution": "The crystal's structure or ground state is in some doubt; see the notes after the results.", "values": {"sites": {"K": {"Vzz_1e21_V_per_m2": -1.25, "asymmetry": 0.26, "isotope": "39K", "quadrupole_coupling_size_MHz": 1.82, "highest_NQR_line_MHz": 0.92}, "Ca": {"Vzz_1e21_V_per_m2": 0.67, "asymmetry": 0.2, "isotope": "43Ca", "quadrupole_coupling_size_MHz": 0.662, "highest_NQR_line_MHz": 0.141}, "U": {"Vzz_1e21_V_per_m2": 2.41, "asymmetry": 0.47, "Vzz_axis": "along c"}, "Se1": {"Vzz_1e21_V_per_m2": 3.02, "asymmetry": 0.24}, "Se2": {"Vzz_1e21_V_per_m2": 2.53, "asymmetry": 0.28}}}, "structure": {"cell": {"a": 7.243, "b": 12.372, "c": 8.01, "beta": 108.28}, "sites": [["K", "4g", 0, 0.1745, 0], ["Ca", "4h", 0, 0.3338, 0.5], ["U", "2c", 0, 0, 0.5], ["Se", "4i", 0.2351, 0, 0.2969], ["Se", "8j", 0.2257, 0.1536, 0.7049]], "relaxed_in": "r²SCAN+rVV10", "starting_structure": "a calculated one from the Alexandria database"}, "ground_state": {"method": "r²SCAN+rVV10", "program": "dft", "energy_above_hull_meV_per_atom": 75, "magnetic_order": "none"}, "notes_on_the_results": {"notes": ["The remaining notes are on the crystal's structure and ground state.", "At its size, the gap in r²SCAN+rVV10 is typically 20 to 40% too narrow, by our tests, and can be under half the real one."]}, "run_times": {"this_property": ["r²SCAN+rVV10 single point with electric field gradients (11 atoms, 108 k-points, 800 eV cutoff): 45 s on 16 vCPUs (Intel Xeon)."]}}